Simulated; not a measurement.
{"formula": "LiEr2(SO4)2F3", "space_group": "Pbcn", "property": "Bader charges", "method": {"name": "r²SCAN, with Bader's analysis of the density", "program": "our DFT code", "known_error": "In our tests on ten compounds of lanthanides with 4f in the core, our DFT code's charge on the lanthanide was 0.03 to 0.08 e higher than VASP's, and no other element's differed by more."}, "notes": ["A Bader charge is not an oxidation state: in a salt it's usually smaller, and in an alloy it also counts how the atoms share the space.", "Our own script averages the atoms' charges, and gives any maximum of the density on a bond between two like atoms of a non-metal or metalloid to those atoms.", "The remaining notes are on the crystal's structure and ground state.", "Er is calculated as trivalent, with its 4f electrons held in the core, so their moment and levels are left out. Its PAW file is pslibrary's, regenerated with an added f projector that was set by agreement with VASP.", "The gap in r²SCAN is usually too narrow, but the 4f levels that are left out, above all Pr's and Tb's, can really lie inside a wide gap, and make the real one narrower still."], "structure": {"cell": {"a": 14.578, "b": 6.334, "c": 8.08}, "sites": [["Li", "4c", 0, 0.1278, 0.25], ["Er", "8d", 0.1005, 0.3927, 0.633], ["S", "8d", 0.164, 0.1053, 0.9928], ["O", "8d", 0.1094, 0.2405, 0.1076], ["O", "8d", 0.1129, 0.0952, 0.472], ["O", "8d", 0.1765, 0.2107, 0.8329], ["O", "8d", 0.2456, 0.4394, 0.5642], ["F", "4c", 0, 0.8257, 0.25], ["F", "8d", 0.0508, 0.4663, 0.3746]], "relaxed_in": "r²SCAN", "starting_structure": "a calculated one from the Materials Project"}, "values": {"mean_charges_e": {"Li": 0.93, "Er": 2.38, "S": 4.13, "O": -1.44, "F": -0.82}, "mean_basin_volumes_Å3": {"Li": 3.4, "Er": 12.0, "S": 3.3, "O": 14.5, "F": 12.1}}, "ground_state": {"method": "r²SCAN", "program": "our DFT code", "energy_above_hull_meV_per_atom": 0, "magnetic_order_without_4f_moments": "none"}, "run_times": {"this_property": ["Our DFT code, r²SCAN single point with Bader charges (64 atoms, 60 k-points): 63 s on 16 vCPUs (AMD EPYC)."]}}